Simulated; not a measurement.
{"series": "Ions by the loss of OEt from B(OEt)X, in the gas", "what_changes": "the ligand X", "about": "These values are gathered from the members' own records, and the series may have further members that aren't given here. A pair of members is compared in the methods that have both. The methods disagree on it if two put it in opposite orders, each by more than any stated margin, and it's otherwise too close to tell if one is within that margin. Signs are counted likewise. A percentage is null where the mean size is within the margin. Agreement between methods doesn't show that they're right.", "quantities": [{"quantity": "the threshold at 0 K of dissociative attachment, with the electron on what is lost, in eV", "methods_and_checks": ["A threshold is the least energy that an electron has to bring for the parts at rest, with no barrier or resonance calculated, and a negative one means that the step gives out energy. Single points in PySCF, in a triple-zeta basis with diffuse functions (quadruple zeta for CCSD(T)), on ωB97X-D3(BJ) structures, with a shared spin–orbit shift and, unless the value is vertical, zero-point energy. A member may never have been made. Each ion has the lowest form that any start reached. Other isomers weren't searched for, and may lie lower. Thresholds of attachment aren't checked against measurements."], "members": [{"member": "e⁻ + BH(OEt) → BH + OEt⁻ (X = H)", "ωB97M-V": 3.44, "PBE0-D3(BJ)": 3.79, "r²SCAN-D4": 3.87, "B2GP-PLYP-D3(BJ)": 3.6, "CCSD(T)": 3.34}, {"member": "e⁻ + BMe(OEt) → BMe + OEt⁻ (X = Me)", "ωB97M-V": 2.96, "PBE0-D3(BJ)": 3.32, "r²SCAN-D4": 3.35, "B2GP-PLYP-D3(BJ)": 3.15, "CCSD(T)": 2.94}, {"member": "e⁻ + BCl(OEt) → BCl + OEt⁻ (X = Cl)", "ωB97M-V": 2.44, "PBE0-D3(BJ)": 2.8, "r²SCAN-D4": 2.82, "B2GP-PLYP-D3(BJ)": 2.65, "CCSD(T)": 2.38}, {"member": "e⁻ + B(OEt)2 → B(OEt) + OEt⁻ (X = OEt, ethoxo)", "ωB97M-V": 1.85, "PBE0-D3(BJ)": 2.21, "r²SCAN-D4": 2.23, "B2GP-PLYP-D3(BJ)": 2.04, "CCSD(T)": 1.89}], "agreement": {"margin": 0.05, "all methods": {"on_each_member's_sign": {"agree": 4, "disagree": 0}, "on_each_pair's_order": {"agree": 6, "disagree": 0}}, "PBE0-D3(BJ) against ωB97M-V": {"on_each_member's_sign": {"agree": 4, "disagree": 0}, "on_each_pair's_order": {"agree": 6, "disagree": 0}, "mean_difference": 0.357, "mean_absolute_difference_as_percent_of_the_mean_size": 13.4, "mean_absolute_difference_in_changes_between_members_as_percent_of_their_mean_size": 0.6}, "r²SCAN-D4 against ωB97M-V": {"on_each_member's_sign": {"agree": 4, "disagree": 0}, "on_each_pair's_order": {"agree": 6, "disagree": 0}, "mean_difference": 0.395, "mean_absolute_difference_as_percent_of_the_mean_size": 14.8, "mean_absolute_difference_in_changes_between_members_as_percent_of_their_mean_size": 3.0}, "B2GP-PLYP-D3(BJ) against ωB97M-V": {"on_each_member's_sign": {"agree": 4, "disagree": 0}, "on_each_pair's_order": {"agree": 6, "disagree": 0}, "mean_difference": 0.188, "mean_absolute_difference_as_percent_of_the_mean_size": 7.0, "mean_absolute_difference_in_changes_between_members_as_percent_of_their_mean_size": 2.8}, "CCSD(T) against ωB97M-V": {"on_each_member's_sign": {"agree": 4, "disagree": 0}, "on_each_pair's_order": {"agree": 6, "disagree": 0}, "mean_difference": -0.035, "mean_absolute_difference_as_percent_of_the_mean_size": 2.1, "mean_absolute_difference_in_changes_between_members_as_percent_of_their_mean_size": 8.7}}}, {"quantity": "the threshold at 0 K of dissociative ionisation, in eV", "methods_and_checks": ["A threshold is the least energy that an electron has to bring for the parts at rest, with no barrier or resonance calculated, and a negative one means that the step gives out energy. Single points in PySCF, in a triple-zeta basis with diffuse functions (quadruple zeta for CCSD(T)), on ωB97X-D3(BJ) structures, with a shared spin–orbit shift and, unless the value is vertical, zero-point energy. A member may never have been made. Each ion has the lowest form that any start reached. Other isomers weren't searched for, and may lie lower. The check that follows covers only the members that are marked as within it. On 16 measured thresholds of dissociative ionisation (of halomethanes, three hydrides and three carbonyls), ωB97M-V is off by a mean of 0.25 eV (2.1%), which passes the limit of 3% that was set beforehand, as do its trends."], "members": [{"member": "e⁻ + BH(OEt) → BH⁺ + OEt + 2 e⁻ (X = H)", "note": "OEt keeps 1 imaginary mode, of up to 64i cm⁻¹, which pushing the atoms that way didn't remove.", "ωB97M-V": 14.73, "PBE0-D3(BJ)": 14.78, "r²SCAN-D4": 14.73, "B2GP-PLYP-D3(BJ)": 14.72, "CCSD(T)": 14.77}, {"member": "e⁻ + BMe(OEt) → BMe⁺ + OEt + 2 e⁻ (X = Me)", "note": "OEt keeps 1 imaginary mode, of up to 64i cm⁻¹, which pushing the atoms that way didn't remove.", "ωB97M-V": 13.3, "PBE0-D3(BJ)": 13.31, "r²SCAN-D4": 13.2, "B2GP-PLYP-D3(BJ)": 13.37, "CCSD(T)": 13.46}, {"member": "e⁻ + BCl(OEt) → BCl⁺ + OEt + 2 e⁻ (X = Cl)", "note": "OEt keeps 1 imaginary mode, of up to 64i cm⁻¹, which pushing the atoms that way didn't remove.", "ωB97M-V": 13.93, "PBE0-D3(BJ)": 13.97, "r²SCAN-D4": 13.86, "B2GP-PLYP-D3(BJ)": 13.99, "CCSD(T)": 14.03}, {"member": "e⁻ + B(OEt)2 → B(OEt)⁺ + OEt + 2 e⁻ (X = OEt, ethoxo)", "note": "OEt keeps 1 imaginary mode, of up to 64i cm⁻¹, which pushing the atoms that way didn't remove.", "ωB97M-V": 12.23, "PBE0-D3(BJ)": 12.26, "r²SCAN-D4": 12.18, "B2GP-PLYP-D3(BJ)": 12.25, "CCSD(T)": 12.38}], "agreement": {"margin": 0.05, "all methods": {"on_each_member's_sign": {"agree": 4, "disagree": 0}, "on_each_pair's_order": {"agree": 6, "disagree": 0}}, "PBE0-D3(BJ) against ωB97M-V": {"on_each_member's_sign": {"agree": 4, "disagree": 0}, "on_each_pair's_order": {"agree": 6, "disagree": 0}, "mean_difference": 0.0325, "mean_absolute_difference_as_percent_of_the_mean_size": 0.2, "mean_absolute_difference_in_changes_between_members_as_percent_of_their_mean_size": 1.6}, "r²SCAN-D4 against ωB97M-V": {"on_each_member's_sign": {"agree": 4, "disagree": 0}, "on_each_pair's_order": {"agree": 6, "disagree": 0}, "mean_difference": -0.055, "mean_absolute_difference_as_percent_of_the_mean_size": 0.4, "mean_absolute_difference_in_changes_between_members_as_percent_of_their_mean_size": 3.9}, "B2GP-PLYP-D3(BJ) against ωB97M-V": {"on_each_member's_sign": {"agree": 4, "disagree": 0}, "on_each_pair's_order": {"agree": 6, "disagree": 0}, "mean_difference": 0.035, "mean_absolute_difference_as_percent_of_the_mean_size": 0.3, "mean_absolute_difference_in_changes_between_members_as_percent_of_their_mean_size": 3.4}, "CCSD(T) against ωB97M-V": {"on_each_member's_sign": {"agree": 4, "disagree": 0}, "on_each_pair's_order": {"agree": 6, "disagree": 0}, "mean_difference": 0.112, "mean_absolute_difference_as_percent_of_the_mean_size": 0.8, "mean_absolute_difference_in_changes_between_members_as_percent_of_their_mean_size": 5.0}}}, {"quantity": "the threshold at 0 K of dissociative attachment, with the electron on what remains, in eV", "methods_and_checks": ["A threshold is the least energy that an electron has to bring for the parts at rest, with no barrier or resonance calculated, and a negative one means that the step gives out energy. Single points in PySCF, in a triple-zeta basis with diffuse functions (quadruple zeta for CCSD(T)), on ωB97X-D3(BJ) structures, with a shared spin–orbit shift and, unless the value is vertical, zero-point energy. A member may never have been made. Each ion has the lowest form that any start reached. Other isomers weren't searched for, and may lie lower. Thresholds of attachment aren't checked against measurements."], "members": [{"member": "e⁻ + BH(OEt) → BH⁻ + OEt (X = H)", "note": "OEt keeps 1 imaginary mode, of up to 64i cm⁻¹, which pushing the atoms that way didn't remove.", "ωB97M-V": 4.85, "PBE0-D3(BJ)": 4.87, "r²SCAN-D4": 4.84, "B2GP-PLYP-D3(BJ)": 5.06, "CCSD(T)": 4.89}, {"member": "e⁻ + BCl(OEt) → BCl⁻ + OEt (X = Cl)", "note": "OEt keeps 1 imaginary mode, of up to 64i cm⁻¹, which pushing the atoms that way didn't remove.", "ωB97M-V": 4.12, "PBE0-D3(BJ)": 4.14, "r²SCAN-D4": 4.12, "B2GP-PLYP-D3(BJ)": 4.32, "CCSD(T)": 4.16}, {"member": "e⁻ + B(OEt)2 → B(OEt)⁻ (as loosely held pieces) + OEt (X = OEt, ethoxo)", "note": "B(OEt)⁻ has 1 stretched or broken C–O bond (3.29 Å). Without the long bond, its pieces are BO (Hirshfeld charge -0.92) and C2H5 (Hirshfeld charge -0.08). So this value isn't comparable with an intact ion's. OEt keeps 1 imaginary mode, of up to 64i cm⁻¹, which pushing the atoms that way didn't remove.", "ωB97M-V": 2.61, "PBE0-D3(BJ)": 2.83, "r²SCAN-D4": 2.68, "B2GP-PLYP-D3(BJ)": 2.76, "CCSD(T)": 2.71}], "agreement": {"margin": 0.05, "all methods": {"on_each_member's_sign": {"agree": 3, "disagree": 0}, "on_each_pair's_order": {"agree": 3, "disagree": 0}}, "PBE0-D3(BJ) against ωB97M-V": {"on_each_member's_sign": {"agree": 3, "disagree": 0}, "on_each_pair's_order": {"agree": 3, "disagree": 0}, "mean_difference": 0.0867, "mean_absolute_difference_as_percent_of_the_mean_size": 2.2, "mean_absolute_difference_in_changes_between_members_as_percent_of_their_mean_size": 8.9}, "r²SCAN-D4 against ωB97M-V": {"on_each_member's_sign": {"agree": 3, "disagree": 0}, "on_each_pair's_order": {"agree": 3, "disagree": 0}, "mean_difference": 0.02, "mean_absolute_difference_as_percent_of_the_mean_size": 0.7, "mean_absolute_difference_in_changes_between_members_as_percent_of_their_mean_size": 3.6}, "B2GP-PLYP-D3(BJ) against ωB97M-V": {"on_each_member's_sign": {"agree": 3, "disagree": 0}, "on_each_pair's_order": {"agree": 3, "disagree": 0}, "mean_difference": 0.187, "mean_absolute_difference_as_percent_of_the_mean_size": 4.8, "mean_absolute_difference_in_changes_between_members_as_percent_of_their_mean_size": 2.7}, "CCSD(T) against ωB97M-V": {"on_each_member's_sign": {"agree": 3, "disagree": 0}, "on_each_pair's_order": {"agree": 3, "disagree": 0}, "mean_difference": 0.06, "mean_absolute_difference_as_percent_of_the_mean_size": 1.6, "mean_absolute_difference_in_changes_between_members_as_percent_of_their_mean_size": 2.7}}}]}